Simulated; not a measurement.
{"formula": "K3NaRu2O8", "space_group": "C2/c", "property": "band gap", "method": {"name": "HSE06, without phonons or spin–orbit coupling", "program": "dft", "known_error": "In our one test on a magnet of a 4d or 5d metal HSE06's gap was about 2 eV wider than the measured one, and in 44 magnetic insulators of 3d metals it missed by 0.7 eV on average."}, "notes": ["Whether the gap is direct is judged in the zone of the magnetic cell, which is twice as large as the crystal's primitive cell and folds its bands.", "Excitations within a partly filled d shell can absorb light far below this gap.", "An atomic sphere holds only a third to three quarters of a 4d or 5d ion's spin.", "The remaining notes are on the crystal's structure and ground state.", "r²SCAN can choose the wrong magnetic order, or give one to a crystal that really has none."], "caution": "The crystal's structure or ground state is in some doubt; see the notes after the results.", "values": {"band_gap_eV": 2.59, "gap_type": "direct", "least_direct_gap_eV": 2.59, "sizes_of_the_largest_moments_within_atomic_spheres_μB": {"Ru": 0.82, "O": 0.2}}, "structure": {"cell": {"a": 10.244, "b": 5.958, "c": 15.145, "beta": 91.42}, "sites": [["K", "4e", 0, 0.0672, 0.25], ["K", "8f", 0.1706, 0.4705, 0.9188], ["Na", "4a", 0, 0, 0], ["Ru", "8f", 0.1648, 0.4749, 0.6427], ["O", "8f", 0.0677, 0.2336, 0.6234], ["O", "8f", 0.0836, 0.305, 0.0824], ["O", "8f", 0.1818, 0.4316, 0.2521], ["O", "8f", 0.1851, 0.0481, 0.4128]], "relaxed_in": "r²SCAN", "starting_structure": "a calculated one from the Materials Project"}, "ground_state": {"method": "r²SCAN", "program": "dft", "energy_above_hull_meV_per_atom": 21, "band_gap_eV": 1.26, "magnetic_order": "antiferromagnetic"}, "notes_on_the_results": {"notes": ["The remaining notes are on the crystal's structure and ground state.", "The ground state leaves out spin–orbit coupling, which is strong on Ru, and can change or remove the moments, and with them the order and any gap."]}, "run_times": {"this_property": ["HSE06 single point with band energies (56 atoms, 8 k-points, bands at 5 k-points, spin-polarised): 2.3 min on 32 vCPUs (AMD EPYC)."]}}